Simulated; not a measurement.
{"formula": "RbICl4", "space_group": "I4/mcm", "property": "Bader charges", "method": {"name": "r²SCAN+rVV10, with Bader's analysis of the density", "program": "our DFT code", "known_error": "In our tests on over 100 crystals, our DFT code's and VASP's mean charges of an element differed by 0.01 e in the median, and by about 0.3 e at most, in perchlorates, where our DFT code's match a calculation with all the electrons."}, "notes": ["A Bader charge is not an oxidation state: in a salt it's usually smaller, and in an alloy it also counts how the atoms share the space.", "Our own script averages the atoms' charges, and gives any maximum of the density on a bond between two like atoms of a non-metal or metalloid to those atoms.", "The values leave out spin–orbit coupling.", "The remaining notes are on the crystal's structure and ground state.", "The gap of a halide in r²SCAN+rVV10 is typically 25 to 35% too narrow, by our tests."], "values": {"mean_charges_e": {"Rb": 0.87, "I": 1.19, "Cl": -0.52}, "mean_basin_volumes_Å3": {"Rb": 26.5, "I": 28.0, "Cl": 33.5}}, "structure": {"cell": {"a": 7.632, "c": 13.671}, "sites": [["Rb", "4a", 0, 0, 0.25], ["I", "4d", 0, 0.5, 0], ["Cl", "16l", 0.1667, 0.6667, 0.129]], "relaxed_in": "r²SCAN+rVV10", "starting_structure": "a calculated one from the Open Quantum Materials Database"}, "ground_state": {"method": "r²SCAN+rVV10", "program": "our DFT code", "energy_above_hull_meV_per_atom": 12, "magnetic_order": "none"}, "notes_on_the_results": {"notes": ["The basins leave out 5% of the cell, where the density is under 0.001 electrons per bohr³.", "The remaining notes are on the crystal's structure and ground state.", "The crystal lies 12 meV per atom above another structure of this formula, one from Alexandria in space group C2/c."]}, "run_times": {"this_property": ["Our DFT code, r²SCAN+rVV10 single point with Bader charges (12 atoms, 5×5×5 k-mesh): 38 s on 4 vCPUs (Intel Xeon)."]}}